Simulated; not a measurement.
{"formula": "Nb9Ni4Ge", "space_group": "I4/mcm", "property": "Bader charges", "method": {"name": "r²SCAN, with Bader's analysis of the density", "program": "our DFT code", "known_error": "In our tests on over 100 crystals, our DFT code's and VASP's mean charges of an element differed by 0.01 e in the median, and by about 0.3 e at most, in perchlorates, where our DFT code's match a calculation with all the electrons."}, "notes": ["Sites are numbered by element in the order of the structure's list, and are given only where an element's atoms differ by 0.05 e or more.", "A Bader charge is not an oxidation state: in a salt it's usually smaller, and in an alloy it also counts how the atoms share the space.", "Our own script averages the atoms' charges, and gives any maximum of the density on a bond between two like atoms of a non-metal or metalloid to those atoms.", "Electrons between the atoms, as in an electride, count as an atom's unless the density has a maximum there."], "structure": {"cell": {"a": 13.134, "c": 5.042}, "sites": [["Nb", "4b", 0, 0.5, 0.25], ["Nb", "16k", 0.0698, 0.2934, 0], ["Nb", "16k", 0.085, 0.8353, 0], ["Ni", "8e", 0.25, 0.25, 0.25], ["Ni", "8h", 0.1306, 0.6306, 0], ["Ge", "4a", 0, 0, 0.25]], "relaxed_in": "r²SCAN", "starting_structure": "a calculated one from the Materials Project"}, "values": {"mean_charges_e": {"Nb": 0.54, "Ni": -0.94, "Ge": -1.08}, "charges_of_unlike_sites_e": {"Nb1": 0.52, "Nb2": 0.48, "Nb3": 0.59, "Ni1": -0.83, "Ni2": -1.04}, "mean_basin_volumes_Å3": {"Nb": 15.8, "Ni": 14.4, "Ge": 17.4}}, "ground_state": {"method": "r²SCAN", "program": "our DFT code", "energy_above_hull_meV_per_atom": 20, "magnetic_order": "none"}, "run_times": {"this_property": ["Our DFT code, r²SCAN single point with Bader charges (28 atoms, 320 k-points): 51 s on 16 vCPUs (AMD EPYC)."]}}